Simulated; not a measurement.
{"formula": "Yb2SnTaO6", "space_group": "C2/m", "property": "band gap", "method": {"name": "HSE06, without phonons or spin–orbit coupling", "program": "The DFT code, with its own PAW data", "known_error": "We have no test on such magnets, and in our tests on 44 magnetic insulators of 3d metals HSE06 missed the measured gap by 0.7 eV on average."}, "notes": ["HSE06 with spin–orbit coupling isn't set up here for magnets.", "Spin–orbit coupling, which is left out, splits a partly filled f shell, and may change this gap markedly.", "The remaining notes are on the crystal's structure and ground state.", "r²SCAN binds trivalent Yb too weakly, by about 0.6 eV for each Yb atom beyond its usual error, and divalent YbCl₂ by 0.4, in our tests against measurement. It also puts Yb's filled 4f levels too high, which narrows the gap of a compound of divalent Yb or closes it.", "r²SCAN can give a metal moments that are too large, or that the real one lacks, and can choose the wrong order."], "caution": "The crystal's structure or ground state is in some doubt; see the notes after the results.", "values": {"band_gap_eV": 0.25, "gap_type": null, "least_direct_gap_eV": null, "band_gap_with_spin_orbit_eV": null, "sizes_of_the_largest_moments_within_atomic_spheres_μB": {"Yb": 0.76}}, "structure": {"cell": {"a": 10.347, "b": 5.627, "c": 5.492, "beta": 116.36}, "sites": [["Yb", "4i", 0.2463, 0, 0.7037], ["Sn", "2a", 0, 0, 0], ["Ta", "2d", 0, 0.5, 0.5], ["O", "4i", 0.3256, 0, 0.1461], ["O", "8j", 0.0977, 0.2574, 0.3721]], "relaxed_in": "r²SCAN", "starting_structure": "a calculated one from the Alexandria database"}, "ground_state": {"method": "r²SCAN", "program": "dft", "energy_above_hull_meV_per_atom": 230, "band_gap_eV": 0.0, "band_gap_with_spin_orbit_eV": 0.0, "magnetic_order": "ferromagnetic", "kind_of_order_is_decided_in_this_method": false}, "notes_on_the_results": {"notes": ["By itself the majority spin has a gap of 2.32 eV, and the minority spin one of 0.25.", "The band edges were sought over the whole zone, but the least direct gap wasn't.", "HSE06's state is the lowest that the DFT code found in a search among other orbitals, spin states and valences, in the ground state's cell and magnetic order.", "It lies 8.9 meV per atom below the state that HSE06 reaches without a search, which has no gap.", "The search can miss a lower state, and doesn't try orders of the charges or orbitals that need a larger cell.", "The gap is from a k-mesh of 125 points, and changes by under 1% on one of 343.", "The remaining notes are on the crystal's structure and ground state.", "The crystal's relaxation moved far from the starting structure.", "The magnetic order is undecided, since the lowest states are too close to rank with confidence.", "With an open 4f shell on Yb, the crystal may really have a gap: in our tests r²SCAN left none in NaYbS₂, to which HSE06 gave 2.2 eV."]}, "run_times": {"this_property": ["HSE06 single point (10 atoms, 5×5×5 k-mesh, spin-polarised): 90 s on 16 vCPUs (Intel Xeon).", "HSE06 search for a lower state of the electrons (10 atoms, 5×5×5 k-mesh, spin-polarised): 33 min on 16 vCPUs (Intel Xeon).", "HSE06 single point with a search for the band edges (10 atoms, 5×5×5 k-mesh, spin-polarised): 83 s on 16 vCPUs (Intel Xeon).", "HSE06 single point with a search for the band edges, on a denser k-mesh (10 atoms, 7×7×7 k-mesh, spin-polarised): 3.5 min on 16 vCPUs (Intel Xeon).", "Together these used 11 vCPU-hours."]}}